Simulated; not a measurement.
{"property": "binding energies and charge levels of a defect pair", "host": "silicon", "formula": "Si", "space_group": "Fd-3m", "defect": "In on a site of Si next to an interstitial H", "symbol": "In_Si–H_i", "method": "The defects' values and the gaps are calculated by DFT, and not measured. The main ones are the hybrid HSE06's, with r²SCAN's beside them where those were obtained. The program is the DFT code, a plane-wave PAW code, at 420 eV, with one mean-value k-point in each supercell. In every functional the cell is held at r²SCAN's lattice, and the host's sites and the distances between them are r²SCAN's. At each charge r²SCAN relaxed many starts in the small cell (sites, bonds made or broken, spins and random moves), and the best of those in the main cell. HSE06 then relaxed the best few at the charges that might be stable, with further starts where a carrier might settle on one atom. In the main cell the lowest states' energies add r²SCAN's change from that k-point to a 2×2×2 mesh. Charged cells have Kumagai and Oba's correction (Phys. Rev. B 89, 195205), by our own code, with the static permittivity. Band edges are the perfect crystal's in the same functional, a hybrid's from a coarse mesh plus r²SCAN's change to a fine one, and they aren't shifted to the measured gap. As a check of the size, r²SCAN's lowest structures were relaxed again in the large cell. There is no spin–orbit coupling, dispersion term or vibrational energy. Each run's spin is collinear and fixed. Open shells with no net spin were tried only on dangling bonds in a covalent crystal, or where some moments had turned over by themselves. Holes on separate anions were mostly tried only with parallel spins, so their net spin is undecided.", "known_error": "Against 60 measured levels of pairs, most of them in Si and none a deep one in an oxide, this method's HSE06 missed by 0.09 eV on average and by at most 0.42, so close levels or spins may be in the wrong order, and 14 of the 60 came out metastable or at or beyond a band's edge. Against 18 measured binding energies HSE06 missed by 0.21 eV on average and by at most 0.74, nearly always binding too strongly. Other functionals' values weren't checked against measurements. Levels in wide-gap oxides and nitrides are probably less sure, since they move with the share of exact exchange. The large cell moved about 95% of r²SCAN's levels and bindings by 0.09 eV or less, though it tends to move a layered host's further. Searching 61 defects again, with three times the random moves, found a lower state in HSE06 for 5 of them, by 0.2 to 0.5 eV, and at 7 of 183 stable charges.", "definitions": "The two parts are nearest neighbours of their kinds of site, and an interstitial lies beside its partner or on an atom beside it. A binding energy is the separate parts' energy less the pair's, so it's positive where they attract. At a fixed charge the parts share it in the cheapest way that their counted states allow, which may leave a hole (h⁺) or an electron (e⁻) to the crystal. At a given Fermi level each has its own stable charge, and electrons come and go at that level. A neutral defect is the lowest of its neutral state and its charged ones with their carriers given to the crystal, at the band's edge or self-trapped. Each charge has the lowest sites, shape and spin that were found for it, so a level may join states on unlike sites. Levels are thermodynamic. Stable charges, structures and unlabelled values are HSE06's. A level at or just beyond an edge is of a localised state, and may lie inside the real gap, above all where HSE06's is too narrow. Another functional's values are for the same charges, from its own valence band, and may lie outside its own gap. They're left out where no such state was obtained in it, or its lowest isn't counted. A state isn't counted if a carrier has over 30% of its weight spread on the far half of the atoms, so shallow, hydrogen-like levels are missing, and such a donor or acceptor shows as charged across the gap. Nor is one in which the host breaks down at an extreme charge, by joining its anions with more holes than the parts bring or by further atoms leaving their sites, though most that have a milder charge's shape do count, as do most pairs with v_O at +2. Such states weren't searched in full. A state's energy is its cell's less the perfect cell's, with its electrons exchanged at the valence band's top and no reservoir for its atoms. Its nearest atoms are in Å from its middle. An atom's moment is the spin in its share of the cell, which can be a neighbour's dangling bond's. A small v is a vacancy.", "notes_with_values_in_HSE06_unless_they_name_another_method": [], "band_gap_eV": {"HSE06": 1.14, "r2SCAN": 0.77}, "binding_energies": {"at_fixed_charge": [{"reaction": "In_Si(-1) + H_i(+1) → In_Si–H_i(0)", "binding_eV": {"HSE06": 0.98, "r2SCAN": 0.96, "r2SCAN_in_the_large_cell": 0.96}}], "by_fermi_level_in_HSE06": [{"fermi_level": "the valence band's top", "reaction": "In_Si(0) + H_i(+1) + e⁻ → In_Si–H_i(0)", "binding_eV": {"HSE06": 0.85}}, {"fermi_level": "mid-gap", "reaction": "In_Si(-1) + H_i(+1) → In_Si–H_i(0)", "binding_eV": {"HSE06": 0.98}}, {"fermi_level": "the conduction band's bottom", "reaction": "In_Si(-1) + H_i(-1) → In_Si–H_i(0) + 2 e⁻", "binding_eV": {"HSE06": 0.28}}], "between_neutral_defects_in_HSE06": {"binding_eV": {"HSE06": 1.79}, "with_their_carriers_in_the_crystal": []}}, "stable_charges_in_HSE06": [0], "charge_transition_levels": [], "parts_alone": {"In_Si": {"stable_charges_in_HSE06": [0, -1], "charge_transition_levels": [{"transition": "(0/-1)", "above_valence_band_eV": {"HSE06": 0.14}, "below_conduction_band_in_HSE06_eV": 1.01}]}, "H_i": {"stable_charges_in_HSE06": [1, -1], "charge_transition_levels": [{"transition": "(+1/-1)", "above_valence_band_eV": {"HSE06": 0.8, "r2SCAN": 0.56, "r2SCAN_in_the_large_cell": 0.56}, "below_conduction_band_in_HSE06_eV": 0.35}], "levels_of_metastable_charges_between": [{"transition": "(+1/0)", "above_valence_band_eV": {"HSE06": 0.95, "r2SCAN": 0.62, "r2SCAN_in_the_large_cell": 0.59}, "below_conduction_band_in_HSE06_eV": 0.2}, {"transition": "(0/-1)", "above_valence_band_eV": {"HSE06": 0.64, "r2SCAN": 0.5, "r2SCAN_in_the_large_cell": 0.52}, "below_conduction_band_in_HSE06_eV": 0.5}]}}, "states": [{"method": "HSE06, with r²SCAN's change to the finer mesh in its energy", "charge": 0, "stable_for_fermi_levels_eV": [0.0, 1.14], "net_spin_μB": 0, "structure": "One In lies 0.51 Å from a 4-fold site of Si, with 1 H at 1.88 Å and 3 Si at 2.48 to 2.51 Å. One H lies between the sites, with 1 Si at 1.49 Å. Those two atoms are 1.88 Å apart.", "energy_eV": {"HSE06": -4979.454}, "of_which_Kumagai_Oba_correction_eV": 0, "nearest_atoms": ["In -0.73 0.40 0.45", "H 0.73 -0.40 -0.45", "Si 1.22 -1.43 -1.40", "Si -1.91 -1.41 1.68", "Si -1.90 1.63 -1.36", "Si 1.08 1.63 1.67", "Si 2.42 0.13 -2.65", "Si 2.41 -2.67 0.17", "Si -0.43 -2.61 -2.58"], "next_state_found": {"method": "HSE06", "higher_by_eV": {"HSE06": 0.47}, "net_spin_μB": 0, "structure": "One In lies on a 4-fold site of Si, with 4 Si at 2.51 to 3.19 Å. One H lies between the sites, with 1 Si at 1.51 Å. Those two atoms are 4.70 Å apart."}}, {"method": "HSE06, with r²SCAN's change to the finer mesh in its energy", "charge": -1, "stable_for_fermi_levels_eV": null, "net_spin_μB": 1, "structure": "One In lies on a 4-fold site of Si, with 4 Si at 2.54 to 2.77 Å. One H lies between the sites, with 1 Si at 1.58 Å. Those two atoms are 4.35 Å apart. Its largest moments, in μB, are 0.23 on In and 0.12 on Si.", "energy_eV": {"HSE06": -4977.949}, "of_which_Kumagai_Oba_correction_eV": 0.06}, {"method": "HSE06, with r²SCAN's change to the finer mesh in its energy", "charge": -2, "stable_for_fermi_levels_eV": null, "net_spin_μB": 0, "structure": "One H lies between the sites, with 1 Si at 1.66 Å. One In lies on a 4-fold site of Si, with 4 Si at 2.55 to 2.62 Å. Those two atoms are 4.29 Å apart.", "energy_eV": {"HSE06": -4976.573}, "of_which_Kumagai_Oba_correction_eV": 0.308}], "search": {"charges_tried": [-2, -1, 0, 1, 2], "r2SCAN_relaxations_in_the_small_cell": 285, "r2SCAN_relaxations_in_the_main_cell": 24, "HSE06_relaxations": 9}, "host_crystal": {"lattice": "relaxed in r²SCAN", "primitive_cell_Å": ["0.0000 2.7221 -2.7221", "-2.7221 -2.7221 0.0000", "0.0000 2.7221 2.7221"], "atoms_Å": ["Si -2.0415 0.6805 -2.0416", "Si -0.6805 2.0416 2.0416"], "static_permittivity_in_r2SCAN_xx_yy_zz": [11.7, 11.7, 11.7], "supercells": {"small": {"atoms": 64, "nearest_image_Å": 10.9}, "main": {"atoms": 216, "nearest_image_Å": 16.3, "matrix": [[-3, -6, -3], [-3, 0, 3], [-3, 0, -3]], "k_point": [0.23, -0.23, -0.25]}, "large": {"atoms": 512, "nearest_image_Å": 21.8}}}, "run_times": ["search of many r²SCAN relaxations, four at a time, in the small cell, 9 runs (64 to 65 atoms): 618 to 912 s each on 16 vCPUs (AMD EPYC).", "r²SCAN relaxation, in the main cell, 25 runs: 70 to 375 s each on 8 vCPUs (AMD EPYC).", "HSE06 band edges, in the primitive cell (2 atoms): 7 s on 32 vCPUs (AMD EPYC).", "r²SCAN band edges, in the primitive cell, 2 runs (2 atoms): 6 to 14 s each on 32 vCPUs (AMD EPYC).", "HSE06 relaxation, in the main cell, 10 runs: 7 to 17 s each on one H100.", "r²SCAN single point, in the main cell on 2×2×2 k-points, 9 runs: 87 to 268 s each on 16 vCPUs (AMD EPYC).", "r²SCAN single point, in the main cell, 3 runs: 53 to 170 s each on 8 vCPUs (AMD EPYC).", "r²SCAN relaxation, in the large cell: 113 s on 32 vCPUs (AMD EPYC).", "r²SCAN relaxation, in the large cell: 8 s on one H100."]}